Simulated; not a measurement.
{"title": "Diffusion of Mo through W₂C, by W vacancies", "series": ["Guests in W₂C, on the W site", "Mo in conducting carbides, on a metal's site"], "method": "Plane-wave PAW DFT in our DFT code, in a neutral periodic cell of the ideal crystal, of fixed size, at 0 K, with no zero-point energy or spin–orbit coupling. The learned potential PET-OMat-S 1.0 proposed starting structures, and gives none of the values. r²SCAN relaxed them with quicker settings: a 2×2×2 k-mesh, a smearing of 0.2 eV, coarser grids, larger cores for a host's late metals, and plane waves that fade out around 390 eV. r²SCAN's energies are single points at those structures, on a 6×6×6 mesh (interpolated from a coarser one) with that cutoff at 450 eV and a search for lower electronic and magnetic states, and are extrapolated from a smearing of 0.1 eV to none. PBEsol, RPBE and optB86b-vdW gave single points on the coarse mesh, with spin only where r²SCAN has moments and with those structures stretched to each one's own lattice, and take r²SCAN's correction for the mesh. HSE06 did likewise at r²SCAN's lattice, for r²SCAN's lowest form and highest saddle alone, though a hybrid on so coarse a mesh is unreliable in a conductor.", "search": "The potential found 25 forms and tried 97 paths between them. r²SCAN then made 22 relaxations, screened the saddles that could matter by single points, and made 24 climbing-image elastic bands, from bent starts. No saddle's vibrations were calculated. The search allows one vacancy, within 5.3 Å of the guest, and at most one host atom on a wrong site, so it leaves out clusters of vacancies. This is diffusion through the perfect lattice, while in a real film grain boundaries are often much faster.", "definitions": "The migration barrier is the highest saddle of the lowest path found on which the guest can travel without end, over the defect's lowest form. The pair has to travel as a whole, so the vacancy must also get round the guest, or leave it and come back. A binding energy is positive where the two attract. The activation energies are the highest saddle over the lone guest on its site, with and without the cost of making the vacancy, and hold at low temperature while few guests are paired. But where a vacancy costs less than the binding energy, most guests on these sites are paired in equilibrium, so the one with equilibrium vacancies counts from the pair, and equals the migration barrier. Clusters aren't allowed for. A guest that prefers another sort of site has to pay that difference too. A removed host atom goes to a reservoir at either of two limits. Each is where the host meets that pure element (body-centred cubic W; diamond) or, if that comes first, where the other element's vacancies cost nothing. Each method has its own limits, which are named as in r²SCAN. These are outer bounds, which ignore antisites, the host's other compounds and any that the guest would form. A relaxation volume is by how much the defect would swell the crystal at a fixed shape (which the bulk modulus also assumes), and directions are on the conventional cell's three axes.", "known_errors": "Against measurements, the main method's activation energies with equilibrium vacancies, taken at a pure element's chemical potential or midway between the two and not at these records' narrower limits, were 51% off on average (2.25 eV, and at worst 101% too high, for Mo in MoSi₂) for 10 cases in TiC, ZrC, NbC, NiAl, MoSi₂, TiSi₂, CoSi₂ and TiN, and 9 were too high. That misses our mark for the values. The other functionals erred alike. The cell's size and the search's limits explain a part. The rest, which wasn't tested, is probably that real samples are off stoichiometry, and diffuse by clusters of defects or along boundaries. So diffusion in a real film may be many decades faster. The barrier wasn't checked apart from the other terms. In tests, a final mesh 1.6 times as dense moved 9 barriers by 0.01 eV on average (0.4% of their size, and 0.03 eV at most), and 21 vacancies' formation energies by 0.03 eV on average (1.4% of their size, and 0.13 eV at most). Cells of twice the size moved 14 barriers by 0.09 eV on average (3.0% of their size, and 0.39 eV at most), and 12 vacancies' formation energies by 0.07 eV on average (2.3% of their size, and 0.29 eV at most). VASP in our DFT code's place moved 7 barriers by 0.01 eV on average (0.3% of their size, and 0.02 eV at most), and 4 vacancies' formation energies by 0.01 eV on average (0.3% of their size, and 0.02 eV at most). The search can miss a lower path or form. Of 53 routes that a test searched again, twice as hard and with other potentials, 4 ended with a saddle or a resting form over 0.1 eV lower, and 2 with one that much higher, by up to 23% of the barrier. Binding energies are less sure in proportion. The denser mesh moved 7 of them by 0.03 eV on average (9% of their size, and 0.06 eV at most), and the larger cells moved 10 by 0.04 eV (10%, and 0.14 eV at most).", "host": {"name": "W₂C", "structure": "ε-Fe₂N type, a hexagonal metal with half its octahedral holes filled", "space_group": "P-31m (162)", "r²SCAN lattice constants, Å": [5.226, 5.226, 4.745], "r²SCAN bulk modulus, GPa": 352, "supercell": "108 sites, at least 11.48 Å from their images", "formation energy, eV per atom": {"r²SCAN": -0.03, "PBEsol": -0.08, "RPBE": -0.05, "optB86b-vdW": -0.07}, "r²SCAN mean Bader charges, e": {"W": 0.89, "C": -1.78}, "r²SCAN chemical potentials, in eV from the pure elements'": {"W-rich": {"W": 0.0, "C": -0.08}, "C-rich": {"W": -0.04, "C": 0.0}}}, "values": {"migration barrier, eV": {"r²SCAN": 2.79, "PBEsol": 2.85, "RPBE": 2.79, "optB86b-vdW": 2.74, "HSE06": 2.91}, "vacancy's formation energy, eV": {"against pure W": {"r²SCAN": 1.42, "PBEsol": 1.89, "RPBE": 1.39, "optB86b-vdW": 1.72}, "W-rich": {"r²SCAN": 1.42, "PBEsol": 1.87, "RPBE": 1.37, "optB86b-vdW": 1.7}, "C-rich": {"r²SCAN": 1.38, "PBEsol": 1.76, "RPBE": 1.31, "optB86b-vdW": 1.62}}, "activation energy with equilibrium vacancies, eV": {"W-rich": {"r²SCAN": 4.14, "PBEsol": 4.64, "RPBE": 4.09, "optB86b-vdW": 4.38}, "C-rich": {"r²SCAN": 4.1, "PBEsol": 4.54, "RPBE": 4.04, "optB86b-vdW": 4.3}}, "binding energy of the lowest pair, eV": {"r²SCAN": 0.07, "PBEsol": 0.07, "RPBE": 0.07, "optB86b-vdW": 0.06}, "activation energy at a fixed concentration of vacancies, eV": {"r²SCAN": 2.72, "PBEsol": 2.78, "RPBE": 2.72, "optB86b-vdW": 2.67}, "r²SCAN binding energy of a pair 5.2 Å apart, partly with the quicker settings, eV": 0.0, "the path's highest hop that moves the guest": {"in which": "the guest moves 3.01 Å", "its top over the lowest pair, eV": {"r²SCAN": 2.51, "PBEsol": 2.61, "RPBE": 2.53, "optB86b-vdW": 2.5}}, "directions": "That barrier is for travel along [0 0 1] or any equivalent. A vacancy that goes further than 5.3 Å from the guest wasn't tried, and might open more directions at that barrier.", "migration barrier in all three dimensions (an upper bound), eV": {"r²SCAN": 3.08, "PBEsol": 3.2, "RPBE": 3.04, "optB86b-vdW": 3.04}, "agreement": "r²SCAN, PBEsol, RPBE and optB86b-vdW put the migration barrier from 2.74 to 2.85 eV, a spread of 4% of r²SCAN's value."}, "rates": {"about": "Each is log₁₀ of a rate in s⁻¹, as ν exp(−E/kT) with that functional's energy. ν is 2.8 THz, the frequency in a sine-shaped well of the limiting hop's r²SCAN height, length and mass. That leaves out the entropy and the number of equivalent hops, which can add two or more decades, and an error of 0.1 eV is 0.75 decades at 400 °C.", "one pair's passages over the highest saddle": {"100 °C": {"r²SCAN": -25.3, "PBEsol": -26.0, "RPBE": -25.3, "optB86b-vdW": -24.5}, "400 °C": {"r²SCAN": -8.5, "PBEsol": -8.9, "RPBE": -8.5, "optB86b-vdW": -8.1}, "800 °C": {"r²SCAN": -0.7, "PBEsol": -0.9, "RPBE": -0.7, "optB86b-vdW": -0.4}}}, "the lowest form, in r²SCAN": {"form": "The guest is on a site of W, 0.14 Å from its centre. Empty site: W (3.1 Å from the guest).", "guest's nearest atoms' distances, Å": {"C": [2.1, 2.1, 2.1]}, "guest's Bader charge, e": 0.82, "guest's Bader volume, Å³": 14.5, "guest's moment, μB": 0.0, "relaxation volume, Å³": -4.1, "atoms around the guest (x y z from it, Å)": "C -0.81 -1.40 1.34; C 1.79 0.08 -1.09; C -0.82 1.59 -1.09; W -1.71 0.08 -2.31; W 0.93 -1.44 -2.31; W 0.03 -2.92 0.12; W -2.54 -1.43 0.11; W 0.92 1.59 -2.28; W 2.62 -1.40 0.13; W -2.52 1.57 0.13; W -1.70 0.14 2.46; W 0.97 -1.40 2.46; W 0.10 3.08 0.14; W 2.62 1.63 0.14"}, "the highest saddle, in r²SCAN": {"on a hop in which": "an atom of W moves 3.02 Å", "that atom's nearest atoms' distances, Å": {"C": [2.07, 2.1, 2.38, 2.51], "Mo": [2.59], "W": [2.63]}, "guest's nearest atoms' distances, Å": {"C": [2.08, 2.12, 2.2], "W": [2.59]}, "guest's Bader charge, e": 0.77, "guest's Bader volume, Å³": 13.0, "guest's moment, μB": 0.0, "relaxation volume, Å³": -3.4, "atoms around the guest (x y z from it, Å)": "C 1.61 -0.16 -1.30; C -1.05 1.24 -1.37; C -1.14 -1.67 0.86; W -2.01 -1.29 -1.01; W 0.73 1.40 2.29; W 0.63 -1.67 2.22; W -0.18 2.84 -0.10; W 2.49 1.40 -0.11; W 0.74 1.37 -2.47; W -1.94 -0.24 2.18; W 2.47 -1.69 -0.11; W 0.62 -1.65 -2.44; W -2.79 1.38 -0.22; W -0.13 -3.29 -0.05; C 1.58 2.87 1.07"}, "path": {"about": "Energies here are r²SCAN's with the quicker settings, over form A, which is the lowest with the final ones. These hops can be repeated without end, and each round advances the guest by 4.75 Å along [0 0 1] on average.", "forms": {"A": {"energy, eV": 0.0, "form": "The guest is on a site of W, 0.14 Å from its centre. Empty site: W (3.1 Å from the guest)."}, "B": {"energy, eV": 0.03, "form": "The guest is on a site of W, 0.02 Å from its centre. Empty site: W (4.2 Å from the guest)."}, "C": {"energy, eV": 0.14, "form": "The guest is on a site of W, 0.05 Å from its centre. Empty site: W (3.0 Å from the guest)."}, "D": {"energy, eV": 0.1, "form": "The guest is on a site of W, 0.1 Å from its centre. Empty site: W (3.0 Å from the guest)."}, "E": {"energy, eV": 0.11, "form": "The guest is on a site of W, 0.08 Å from its centre. Empty site: W (2.9 Å from the guest)."}}, "hops": [{"from": "B", "to": "C", "in which": "an atom of W moves 2.79 Å", "top, eV": 2.18}, {"from": "C", "to": "D", "in which": "an atom of W moves 3.02 Å", "top, eV": 2.76}, {"from": "D", "to": "D", "in which": "the guest moves 3.01 Å", "top, eV": 2.48}, {"from": "D", "to": "C", "in which": "an atom of W moves 3.02 Å", "top, eV": 2.76}, {"from": "C", "to": "E", "in which": "an atom of W moves 2.79 Å", "top, eV": 2.19}, {"from": "E", "to": "E", "in which": "the guest moves 2.8 Å", "top, eV": 2.08}, {"from": "E", "to": "C", "in which": "an atom of W moves 2.79 Å", "top, eV": 2.19}, {"from": "C", "to": "B", "in which": "an atom of W moves 2.79 Å", "top, eV": 2.18}]}, "run_times": ["r²SCAN relaxation of the perfect supercell, in our DFT code (108 atoms): 67 s on 16 vCPUs (AMD EPYC).", "r²SCAN single points at the full cutoff, on the fine mesh with a search for lower electronic states, and on the coarse mesh, in our DFT code, 8 runs (107 to 108 atoms): 309 to 561 s each on 32 vCPUs (AMD EPYC, Intel Xeon).", "single points in PBEsol, RPBE, optB86b-vdW, in our DFT code, 4 runs (107 to 108 atoms): 104 to 801 s each on 8 vCPUs (AMD EPYC).", "relaxations of a reference crystal or molecule in each functional, in our DFT code, 8 runs (1 to 9 atoms): 5 to 50 s each on 8 vCPUs (AMD EPYC).", "a search for forms and paths with the learned potential PET-OMat-S 1.0, which only proposes structures (107 atoms): 1,266 s on 8 vCPUs (AMD EPYC).", "a stretch of the search for the lowest path, which is many r²SCAN relaxations and elastic bands, in our DFT code, 5 runs (107 atoms): 3 to 3,282 s each on 16 vCPUs (AMD EPYC).", "single points in HSE06, in our DFT code (107 atoms): 43 s on one H200.", "a search for single sites' forms with the learned potential PET-OMat-S 1.0, which only proposes structures, 2 runs (107 to 108 atoms): 61 to 412 s each on 4 vCPUs (AMD EPYC).", "r²SCAN relaxations of one site, in our DFT code, 2 runs (107 to 108 atoms): 241 to 577 s each on 8 vCPUs (AMD EPYC)."]}